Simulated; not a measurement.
{"formula": "CuGaS2", "space_group": "Pmn2_1", "property": "shifts of the vibrations at Γ with pressure", "method": {"name": "harmonic modes at Γ, from force constants by perturbation theory in r²SCAN, in cells with 2% less and more volume, with the shape and atoms relaxed", "program": "The DFT code, with our own scripts for the modes and their slopes", "known_error": "In our only test on a metal, Sb, the slope was nearly twice the measured one, while in 14 insulators without moments, half of 62 measured slopes, all under 10 cm⁻¹ per GPa, were met within 0.4."}, "notes": ["A Grüneisen parameter is −d ln ν/d ln V, and a slope is that times the frequency over the bulk modulus, both at zero pressure and 0 K.", "In our tests, two codes' Grüneisen parameters differed by up to 0.15 for lines above 170 cm⁻¹, and mostly by up to 0.4 for those from 90 to 150, and none under 90 was compared. For a line near 90 cm⁻¹ that pressure softens fast, they were −5.9 and −4.4.", "In our tests on 20 non-magnetic metals in r²SCAN, 1.5 times the k-points along each axis changed the highest line's Grüneisen parameter by 3% or less in 18, and by 10 and 14% in the other two.", "The k-points can move a metal's low modes far: in our tests a denser mesh raised one by half in one metal, and made a large imaginary one real in another.", "The remaining notes are on the crystal's structure and ground state.", "r²SCAN puts Cu's and Ag's filled d levels too high, so such a compound's gap is typically 0.6 to 1.1 eV too narrow, and can close."], "caution": "Some of these results are doubtful; see the notes after them.", "values": {"highest_mode_slope_cm-1_per_GPa": 5.6, "highest_mode_gruneisen_parameter": 1.07, "least_gruneisen_parameter_of_modes_from_50_cm-1": -0.8, "modes": [{"frequency_cm-1": 68, "symmetry": "A2", "allowed_in": "Raman", "gruneisen_parameter": -0.7, "slope_cm-1_per_GPa": -0.6, "kinetic_energy_and_motion": "Cu 76%, S 22%"}, {"frequency_cm-1": 72, "symmetry": "B1", "allowed_in": "Raman and infrared", "gruneisen_parameter": -0.8, "slope_cm-1_per_GPa": -0.8, "kinetic_energy_and_motion": "Cu 40%, Ga 37%, S 23%"}, {"frequency_cm-1": 83, "symmetry": "A1", "allowed_in": "Raman and infrared", "gruneisen_parameter": 1.3, "slope_cm-1_per_GPa": 1.4, "kinetic_energy_and_motion": "Cu 71%, Ga 18%"}, {"frequency_cm-1": 92, "symmetry": "A2", "allowed_in": "Raman", "gruneisen_parameter": -0.5, "slope_cm-1_per_GPa": -0.5, "kinetic_energy_and_motion": "Ga 84%"}, {"frequency_cm-1": 92, "symmetry": "B2", "allowed_in": "Raman and infrared", "gruneisen_parameter": 3.0, "slope_cm-1_per_GPa": 3.6, "kinetic_energy_and_motion": "Cu 69%, Ga 20%"}, {"frequency_cm-1": 101, "symmetry": "A1", "allowed_in": "Raman and infrared", "gruneisen_parameter": 0.6, "slope_cm-1_per_GPa": 0.8, "kinetic_energy_and_motion": "Cu 46%, Ga 41%"}, {"frequency_cm-1": 147, "symmetry": "B2", "allowed_in": "Raman and infrared", "gruneisen_parameter": 2.0, "slope_cm-1_per_GPa": 3.7, "kinetic_energy_and_motion": "Cu 67%, Ga 21%"}, {"frequency_cm-1": 147, "symmetry": "A1", "allowed_in": "Raman and infrared", "gruneisen_parameter": 2.1, "slope_cm-1_per_GPa": 3.9, "kinetic_energy_and_motion": "Ga 50%, Cu 31%, S 20%"}, {"frequency_cm-1": 177, "symmetry": "B2", "allowed_in": "Raman and infrared", "gruneisen_parameter": 1.8, "slope_cm-1_per_GPa": 4.0, "kinetic_energy_and_motion": "Ga 52%, Cu 26%, S 21%"}, {"frequency_cm-1": 249, "symmetry": "A1", "allowed_in": "Raman and infrared", "gruneisen_parameter": 2.23, "slope_cm-1_per_GPa": 7.1, "kinetic_energy_and_motion": "S 84%; stretches Cu–S"}, {"frequency_cm-1": 257, "symmetry": "B1", "allowed_in": "Raman and infrared", "gruneisen_parameter": 1.89, "slope_cm-1_per_GPa": 6.2, "kinetic_energy_and_motion": "S 68%, Cu 16%, Ga 16%; stretches Cu–S and Ga–S"}, {"frequency_cm-1": 265, "symmetry": "B2", "allowed_in": "Raman and infrared", "gruneisen_parameter": 1.65, "slope_cm-1_per_GPa": 5.6, "kinetic_energy_and_motion": "S 73%, Ga 22%; stretches Cu–S"}, {"frequency_cm-1": 268, "symmetry": "A1", "allowed_in": "Raman and infrared", "gruneisen_parameter": 1.99, "slope_cm-1_per_GPa": 6.8, "kinetic_energy_and_motion": "S 80%, Cu 15%; stretches Cu–S"}, {"frequency_cm-1": 274, "symmetry": "A2", "allowed_in": "Raman", "gruneisen_parameter": 1.86, "slope_cm-1_per_GPa": 6.5, "kinetic_energy_and_motion": "S 80%; stretches Ga–S and Cu–S"}, {"frequency_cm-1": 282, "symmetry": "B1", "allowed_in": "Raman and infrared", "gruneisen_parameter": 1.83, "slope_cm-1_per_GPa": 6.6, "kinetic_energy_and_motion": "S 77%; stretches Ga–S and Cu–S"}, {"frequency_cm-1": 296, "symmetry": "A2", "allowed_in": "Raman", "gruneisen_parameter": 1.81, "slope_cm-1_per_GPa": 6.8, "kinetic_energy_and_motion": "S 84%; stretches Cu–S and Ga–S"}, {"frequency_cm-1": 308, "symmetry": "B2", "allowed_in": "Raman and infrared", "gruneisen_parameter": 1.64, "slope_cm-1_per_GPa": 6.5, "kinetic_energy_and_motion": "S 87%; stretches Cu–S"}, {"frequency_cm-1": 322, "symmetry": "B2", "allowed_in": "Raman and infrared", "gruneisen_parameter": 1.43, "slope_cm-1_per_GPa": 5.9, "kinetic_energy_and_motion": "S 90%; stretches Ga–S"}, {"frequency_cm-1": 327, "symmetry": "A1", "allowed_in": "Raman and infrared", "gruneisen_parameter": 1.53, "slope_cm-1_per_GPa": 6.4, "kinetic_energy_and_motion": "S 87%; stretches Ga–S"}, {"frequency_cm-1": 404, "symmetry": "B2", "allowed_in": "Raman and infrared", "gruneisen_parameter": 1.14, "slope_cm-1_per_GPa": 5.9, "kinetic_energy_and_motion": "S 74%, Ga 26%; stretches Ga–S"}, {"frequency_cm-1": 412, "symmetry": "A1", "allowed_in": "Raman and infrared", "gruneisen_parameter": 1.07, "slope_cm-1_per_GPa": 5.6, "kinetic_energy_and_motion": "S 73%, Ga 27%; stretches Ga–S"}], "bulk_modulus_GPa": 78, "percent_change_of_axes_for_1_percent_of_volume": {"a": 0.34, "b": 0.33, "c": 0.33}}, "measured": ["Measured on CuGaS2 (chalcopyrite, I-42d): bulk modulus 94 GPa.", "Measured on CuGaS2 (gallite, I-42d): bulk modulus 96 GPa (isothermal, static compression)."], "structure": {"cell": {"a": 3.779, "b": 7.498, "c": 5.306}, "sites": [["Cu", "2a", 0, 0.1221, 0], ["Ga", "2a", 0, 0.6395, 0.0328], ["S", "2a", 0, 0.3724, 0.2639], ["S", "2a", 0, 0.8817, 0.2641]], "relaxed_in": "r²SCAN", "starting_structure": "a calculated one from the Alexandria database"}, "ground_state": {"method": "r²SCAN", "program": "dft", "energy_above_hull_meV_per_atom": 82, "magnetic_order": "none"}, "notes_on_the_results": {"notes": ["If it's really a metal, free electrons largely hide the infrared lines.", "A separate calculation of its harmonic spectrum, by frozen waves, found no imaginary mode at its own wavevectors.", "The remaining notes are on the crystal's structure and ground state.", "The crystal lies 82 meV per atom above another structure of this formula, a measured one (COD 9009886) in space group I-42d."]}, "run_times": {"this_property": ["r²SCAN relaxation in a fixed cell, 6 runs (8 atoms, 600 k-points): from 21 s (3 steps) to 59 s (4 steps) on 16 vCPUs (Intel Xeon), summing to 3.0 min.", "r²SCAN DFPT Γ-point phonons with their ground state, 3 runs (8 atoms, 600 k-points): 18 to 26 min each on 16 vCPUs (Intel Xeon), summing to 67 min.", "Together these used 19 vCPU-hours."]}}